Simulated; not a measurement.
{"formula": "Ba2Ca(HPO4)2(H2PO4)2", "space_group": "P2_1/c", "property": "refractive index and optical absorption", "method": {"name": "r²SCAN by independent particles, moved to HSE06's gap, without excitons, local fields, phonons or spin–orbit coupling", "program": "dft", "known_error": "In our tests on 54 crystals with direct gaps over 1.2 eV, it missed the refractive index measured below the gap by 3% on average, while Abbe numbers were about a quarter too high, and absorption near the edge was often only half the measured."}, "notes": ["The onsets share the error of HSE06's gap. In our tests on 19 crystals other than halides to which it gave over 6 eV, HSE06 missed the measured gap, mostly an edge of absorption, by 0.65 eV on average, and was usually too narrow.", "The remaining notes are on the crystal's structure and ground state.", "The gap in r²SCAN is typically 20 to 30% too narrow, by our tests."], "values": {"refractive_index_at_long_wavelengths": 1.61, "electronic_permittivity": 2.58, "refractive_index_at_589_nm": 1.62, "refractive_index_at_589_nm_by_polarisation": {"along b": 1.6, "at 35° from a": 1.61, "at 24° from c": 1.64}, "birefringence_at_long_wavelengths": 0.037, "birefringence_at_589_nm": 0.038, "abbe_number": 80, "onset_of_direct_absorption_at_1_per_μm_eV": 8.3, "onset_above_band_gap_eV": 0.87, "onset_of_direct_absorption_at_10_per_μm_eV": 8.8, "direct_absorption_at_589_nm_per_μm": 0, "efficiency_of_an_ideal_solar_cell_0.5_μm_thick_by_direct_absorption_percent": 0.0}, "structure": {"cell": {"a": 5.496, "b": 10.204, "c": 12.369, "beta": 100.5}, "sites": [["Ba", "4e", 0.1383, 0.1552, 0.3227], ["Ca", "2a", 0, 0, 0], ["H", "4e", 0.2964, 0.5344, 0.0645], ["H", "4e", 0.3847, 0.6737, 0.757], ["H", "4e", 0.4367, 0.1844, 0.063], ["P", "4e", 0.2361, 0.6943, 0.9457], ["P", "4e", 0.414, 0.0071, 0.7984], ["O", "4e", 0.0749, 0.7278, 0.5087], ["O", "4e", 0.1613, 0.6941, 0.822], ["O", "4e", 0.1812, 0.0078, 0.8476], ["O", "4e", 0.2425, 0.5458, 0.9818], ["O", "4e", 0.3614, 0.0562, 0.1279], ["O", "4e", 0.374, 0.5604, 0.1861], ["O", "4e", 0.4732, 0.1578, 0.782], ["O", "4e", 0.4828, 0.2378, 0.5209]], "relaxed_in": "r²SCAN", "starting_structure": "a measured one from the Crystallography Open Database"}, "ground_state": {"method": "r²SCAN", "program": "dft", "energy_above_hull_meV_per_atom": 0, "magnetic_order": "none"}, "notes_on_the_results": {"notes": ["Every transition is moved up by 1.12 eV, which makes the least direct gap 7.43 eV, as in HSE06. That is also its band gap, to within 0.02 eV.", "The transition across r²SCAN's least direct gap, at Γ, is forbidden or nearly so: its Kane energy 2|p|²/m is under 0.01 eV. The first transition at that point whose mean Kane energy is 1 eV or more lies 1.09 eV higher.", "Direct absorption that is under 1 per μm, but can still matter in a thick piece, begins at the least direct gap of 7.43 eV.", "Some polarisation reaches 1 per μm at 8.26 eV, and at 8.42 eV all of them do, a spread of 0.16 eV. The first polarisation lies perpendicular to the ab plane and the last along b, 90° apart.", "Up to 14 eV, the mean ε₂, smoothed by 0.1 eV, has a peak of 3.0 at 11.7 eV."]}, "run_times": {"this_property": ["HSE06 single point with band energies (58 atoms, 8 k-points, bands at 4 k-points): 30 s on 32 vCPUs (AMD EPYC).", "r²SCAN single point with independent-particle optics (58 atoms, 30 k-points, 347 bands, k·p interpolation between the k-points): 72 s on 16 vCPUs (AMD EPYC).", "r²SCAN single point with independent-particle optics (58 atoms, 30 k-points, 1 k-point for the optics, 139 empty bands): 47 s on 16 vCPUs (AMD EPYC).", "Together these used 48 vCPU-minutes."]}}